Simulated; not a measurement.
{"formula": "BaSr2AlO", "space_group": "P4/mmm", "property": "Bader charges", "method": {"name": "r²SCAN+rVV10, with Bader's analysis of the density", "program": "our DFT code", "known_error": "In our tests on over 100 crystals, our DFT code's and VASP's mean charges of an element differed by 0.01 e in the median, and by about 0.3 e at most, in perchlorates, where our DFT code's match a calculation with all the electrons."}, "notes": ["A Bader charge is not an oxidation state: in a salt it's usually smaller, and in an alloy it also counts how the atoms share the space.", "Our own script averages the atoms' charges, and gives any maximum of the density on a bond between two like atoms of a non-metal or metalloid to those atoms.", "Electrons between the atoms, as in an electride, count as an atom's unless the density has a maximum there.", "The remaining notes are on the crystal's structure and ground state.", "r²SCAN+rVV10 can give a metal moments that are too large, or that the real one lacks, and can choose the wrong order."], "caution": "The crystal's structure or ground state is in some doubt; see the notes after the results.", "structure": {"cell": {"a": 5.139, "c": 5.48}, "sites": [["Ba", "1a", 0, 0, 0], ["Sr", "2e", 0, 0.5, 0.5], ["Al", "1c", 0.5, 0.5, 0], ["O", "1b", 0, 0, 0.5]], "relaxed_in": "r²SCAN+rVV10", "starting_structure": "a calculated one from the Alexandria database"}, "values": {"mean_charges_e": {"Ba": 1.07, "Sr": 1.29, "Al": -2.11, "O": -1.54}, "mean_basin_volumes_Å3": {"Ba": 29.4, "Sr": 21.9, "Al": 54.8, "O": 16.8}}, "ground_state": {"method": "r²SCAN+rVV10", "program": "our DFT code", "energy_above_hull_meV_per_atom": 58, "magnetic_order": "antiferromagnetic"}, "notes_on_the_results": {"notes": ["The remaining notes are on the crystal's structure and ground state.", "In its magnetic order, a distortion strains the crystal by up to 0.8%, which is averaged out in the structure that is given."]}, "run_times": {"this_property": ["Our DFT code, r²SCAN+rVV10 single point with Bader charges (20 atoms, 192 k-points, spin-polarised): 2.6 min on 16 vCPUs (Intel Xeon)."]}}